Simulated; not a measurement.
{"material": "RuAl(110) on Pt₂Si(112) (ThH₂ structure)", "family": "metal films on ceramics with which they would react", "design": {"metal": "RuAl(110)", "substrate": "Pt2Si(112)"}, "interface": "RuAl(110) on Pt₂Si(112) (ThH₂ structure)", "metal_structure": "caesium chloride", "model": "A clean film on a clean face, at 0 K. It is strained to a common cell with at least six of its atoms to a layer, and never to a smaller one or a multiple of that, even where the two lattices match, so it usually meets the face at many different sites. The work of adhesion is the work to part them, or twice the metal's surface energy if that is less. The contact angle follows from it by the Young–Dupré equation.", "method": "r²SCAN+rVV10 with PAW at 450 eV, in the DFT code. The learned potential PET-MAD searched for the face's reconstruction and the film's placing, and DFT relaxed the lowest that it found, with the ceramic's lower half held and the film's outer layers rigid. There is no dipole correction. Each material's crystal and surface energy, and an insulator's band edges, were calculated once beforehand, and aren't among this design's timed runs.", "check_against_measurements": {"summary": "This method failed its check. On 45 pairs that would react, changes in the work of adhesion were 1.3 J/m² from those of liquid drops, mostly read at second hand, where 0.45 was allowed and predicting none gives 0.94. Under half of the large changes had the right sign. The drops' works were divided by 0.78, for temperature. A real drop lies on the products of its reaction, while this film lies on the unreacted crystal. The angle was not scored, and the height and any barrier are unchecked.", "properties": {}}, "known_limit": "The work to part is the strained film's, while the metal's surface energy is the unstrained one. The contact angle, the cap on the work of adhesion and any interface energy therefore mix the two, and may be biased where the strain changes the film's area by over 5%, as it does in this cell. The size of that bias wasn't calculated.", "warnings": ["The film is perfectly ordered, and none of its elements is let gather at a face. Its contact angle is only formal."], "work_of_adhesion_J_per_m2": 3.75, "work_to_part_J_per_m2": 3.75, "work_to_part_before_sides_relax_J_per_m2": 4.04, "work_to_part_by_PET_MAD_J_per_m2": 3.31, "given_back_as_sides_relax_J_per_m2": {"film": 0.17, "ceramic": 0.13}, "contact_angle_degrees": 67, "metal_surface_energy_J_per_m2": 2.7, "ceramic_surface_energy_mean_of_both_faces_J_per_m2": 1.81, "first_layer_above_highest_ceramic_atom_angstrom": 2.05, "first_layer_to_nearest_ceramic_atom": {"Al–Si": {"least_angstrom": 2.72, "mean_angstrom": 3.07, "film_atoms": 6, "film_atoms_near_the_least": 4, "near_means_within_angstrom": 0.35}, "Al–Pt": {"least_angstrom": 2.66, "mean_angstrom": 2.71, "film_atoms": 6, "film_atoms_near_the_least": 6, "near_means_within_angstrom": 0.35}, "Ru–Si": {"least_angstrom": 2.41, "mean_angstrom": 2.8, "film_atoms": 6, "film_atoms_near_the_least": 4, "near_means_within_angstrom": 0.35}, "Ru–Pt": {"least_angstrom": 2.64, "mean_angstrom": 2.72, "film_atoms": 6, "film_atoms_near_the_least": 6, "near_means_within_angstrom": 0.35}}, "in_the_top_angstrom_of_a_cell_of_the_bare_face": "1 Si and 2 Pt", "area_angstrom2": 67.9, "film_principal_strains": [-0.034, -0.0655], "angle_as_laid_between_film_shortest_in_plane_bond_and_face_shortest_repeat_degrees": 34.4, "k_mesh": [4, 3, 1], "crystals": ["Pt₂Si is indexed in I4/mmm, with a = 3.935 Å, c = 5.933 Å, as DFT relaxed it. It started from the Crystallography Open Database's entry 1539010, which PET-MAD relaxed first.", "RuAl is indexed in Pm-3m, with a = 2.977 Å, as DFT relaxed it. It started from the Crystallography Open Database's entry 1527371, which PET-MAD relaxed first."], "structure_relaxed_by_PET_MAD": {"cell_angstrom": [[-5.564, 4.067, 0.0], [-5.564, -8.134, 0.0], [0.0, 0.0, 27.881]], "elements": ["Si", "Si", "Si", "Pt", "Pt", "Pt", "Pt", "Pt", "Pt", "Si", "Si", "Si", "Pt", "Pt", "Pt", "Pt", "Pt", "Pt", "Si", "Si", "Si", "Pt", "Pt", "Pt", "Pt", "Pt", "Pt", "Pt", "Pt", "Pt", "Pt", "Pt", "Pt", "Si", "Si", "Si", "Pt", "Pt", "Pt", "Pt", "Pt", "Pt", "Si", "Si", "Si", "Al", "Al", "Al", "Al", "Al", "Al", "Ru", "Ru", "Ru", "Ru", "Ru", "Ru", "Al", "Al", "Al", "Al", "Al", "Al", "Ru", "Ru", "Ru", "Ru", "Ru", "Ru", "Al", "Al", "Al", "Al", "Al", "Al", "Ru", "Ru", "Ru", "Ru", "Ru", "Ru", "Al", "Al", "Al", "Al", "Al", "Al", "Ru", "Ru", "Ru", "Ru", "Ru", "Ru"], "positions_angstrom": [[-8.349, -1.645, 5.5], [-8.349, -5.712, 5.5], [-2.785, -1.645, 5.5], [-9.694, -3.678, 5.642], [-4.129, 0.389, 5.642], [-4.129, -3.678, 5.642], [-7.008, -3.678, 5.645], [-1.443, 0.389, 5.645], [-7.008, 0.389, 5.645], [-5.566, -3.677, 7.542], [-5.566, -7.744, 7.542], [-5.566, 0.39, 7.542], [-6.951, -1.644, 7.583], [-6.951, -5.711, 7.583], [-1.387, -1.644, 7.583], [-4.179, -5.71, 7.583], [-4.179, 2.424, 7.583], [-4.179, -1.644, 7.583], [-8.346, -1.643, 9.574], [-8.346, -5.71, 9.574], [-2.782, -1.643, 9.574], [-9.738, -3.676, 9.574], [-4.173, 0.391, 9.574], [-4.173, -3.676, 9.574], [-6.955, -3.676, 9.574], [-1.391, 0.391, 9.574], [-6.955, 0.391, 9.574], [-6.941, -1.66, 11.538], [-6.951, -5.697, 11.61], [-1.416, -1.634, 11.645], [-4.176, -5.727, 11.611], [-4.188, 2.436, 11.536], [-4.149, -1.655, 11.643], [-5.508, -3.67, 11.648], [-5.618, -7.75, 11.647], [-5.563, 0.39, 11.582], [-9.742, -3.732, 13.568], [-4.167, 0.464, 13.521], [-4.204, -3.698, 13.78], [-6.946, -3.632, 13.571], [-1.355, 0.408, 13.781], [-6.954, 0.308, 13.522], [-8.346, -1.654, 13.614], [-8.343, -5.707, 13.61], [-2.777, -1.644, 13.854], [-6.446, 3.086, 15.974], [-9.291, -0.952, 16.066], [-5.56, 0.39, 15.828], [-12.957, -2.337, 16.066], [-8.341, -3.677, 16.003], [-10.238, 1.759, 15.975], [-8.782, 3.763, 15.885], [-11.587, -0.304, 15.933], [-7.902, 1.084, 15.883], [-4.103, 2.428, 15.61], [-10.659, -2.986, 15.932], [-7.015, -1.647, 15.614], [-8.342, 2.422, 18.099], [-11.124, -1.645, 18.132], [-7.413, -0.292, 18.064], [-9.271, 5.137, 18.066], [-10.196, -4.36, 18.064], [-12.051, 1.07, 18.065], [-6.949, 4.441, 18.132], [-9.734, 0.403, 18.132], [-6.015, 1.733, 18.068], [-13.454, -0.967, 18.116], [-8.794, -2.322, 18.117], [-10.67, 3.112, 18.068], [-6.486, 3.099, 20.276], [-9.268, -0.968, 20.276], [-5.559, 0.388, 20.276], [-12.978, -2.323, 20.276], [-8.341, -3.679, 20.276], [-10.196, 1.744, 20.276], [-8.804, 3.777, 20.276], [-11.587, -0.29, 20.276], [-7.877, 1.066, 20.276], [-4.168, 2.421, 20.276], [-10.659, -3.001, 20.276], [-6.95, -1.646, 20.276], [-8.341, 2.421, 22.381], [-11.123, -1.646, 22.381], [-7.413, -0.29, 22.381], [-9.268, 5.133, 22.381], [-10.196, -4.357, 22.381], [-12.05, 1.066, 22.381], [-6.95, 4.455, 22.381], [-9.732, 0.388, 22.381], [-6.022, 1.744, 22.381], [-13.441, -0.968, 22.381], [-8.804, -2.323, 22.381], [-10.659, 3.099, 22.381]]}, "structure_relaxed_by_DFT": {"cell_angstrom": [[-5.564, 4.067, 0.0], [-5.564, -8.134, 0.0], [0.0, 0.0, 27.881]], "elements": ["Si", "Si", "Si", "Pt", "Pt", "Pt", "Pt", "Pt", "Pt", "Si", "Si", "Si", "Pt", "Pt", "Pt", "Pt", "Pt", "Pt", "Si", "Si", "Si", "Pt", "Pt", "Pt", "Pt", "Pt", "Pt", "Pt", "Pt", "Pt", "Pt", "Pt", "Pt", "Si", "Si", "Si", "Pt", "Pt", "Pt", "Pt", "Pt", "Pt", "Si", "Si", "Si", "Al", "Al", "Al", "Al", "Al", "Al", "Ru", "Ru", "Ru", "Ru", "Ru", "Ru", "Al", "Al", "Al", "Al", "Al", "Al", "Ru", "Ru", "Ru", "Ru", "Ru", "Ru", "Al", "Al", "Al", "Al", "Al", "Al", "Ru", "Ru", "Ru", "Ru", "Ru", "Ru", "Al", "Al", "Al", "Al", "Al", "Al", "Ru", "Ru", "Ru", "Ru", "Ru", "Ru"], "positions_angstrom": [[-8.349, -1.645, 5.5], [-8.349, -5.712, 5.5], [-2.785, -1.645, 5.5], [-9.694, -3.678, 5.642], [-4.129, 0.389, 5.642], [-4.129, -3.678, 5.642], [-7.008, -3.678, 5.645], [-1.443, 0.389, 5.645], [-7.008, 0.389, 5.645], [-5.566, -3.677, 7.542], [-5.566, -7.744, 7.542], [-5.566, 0.39, 7.542], [-6.951, -1.644, 7.583], [-6.951, -5.711, 7.583], [-1.387, -1.644, 7.583], [-4.179, -5.71, 7.583], [-4.179, 2.424, 7.583], [-4.179, -1.644, 7.583], [-8.346, -1.643, 9.574], [-8.346, -5.71, 9.574], [-2.782, -1.643, 9.574], [-9.738, -3.676, 9.574], [-4.173, 0.391, 9.574], [-4.173, -3.676, 9.574], [-6.955, -3.676, 9.574], [-1.391, 0.391, 9.574], [-6.955, 0.391, 9.574], [-6.933, -1.657, 11.528], [-6.951, -5.702, 11.586], [-1.42, -1.63, 11.636], [-4.176, -5.718, 11.587], [-4.194, 2.439, 11.529], [-4.142, -1.655, 11.636], [-5.509, -3.668, 11.618], [-5.618, -7.751, 11.618], [-5.563, 0.391, 11.555], [-9.734, -3.696, 13.533], [-4.177, 0.464, 13.498], [-4.186, -3.706, 13.738], [-6.955, -3.656, 13.534], [-1.374, 0.422, 13.738], [-6.948, 0.318, 13.497], [-8.359, -1.661, 13.588], [-8.33, -5.692, 13.588], [-2.78, -1.642, 13.823], [-6.462, 3.113, 15.968], [-9.264, -0.946, 16.049], [-5.561, 0.391, 15.808], [-12.987, -2.339, 16.049], [-8.343, -3.676, 15.984], [-10.225, 1.736, 15.968], [-8.798, 3.766, 15.864], [-11.574, -0.337, 15.881], [-7.889, 1.083, 15.864], [-4.13, 2.434, 15.571], [-10.676, -2.948, 15.881], [-6.993, -1.652, 15.57], [-8.343, 2.424, 18.073], [-11.125, -1.643, 18.125], [-7.419, -0.294, 18.048], [-9.267, 5.143, 18.048], [-10.199, -4.363, 18.033], [-12.052, 1.078, 18.032], [-6.945, 4.446, 18.094], [-9.741, 0.403, 18.095], [-6.015, 1.728, 18.032], [-13.451, -0.959, 18.071], [-8.799, -2.326, 18.071], [-10.671, 3.121, 18.032], [-6.488, 3.102, 20.234], [-9.27, -0.965, 20.234], [-5.561, 0.391, 20.234], [-12.98, -2.321, 20.234], [-8.343, -3.676, 20.234], [-10.198, 1.746, 20.234], [-8.807, 3.78, 20.234], [-11.589, -0.287, 20.234], [-7.879, 1.068, 20.234], [-4.17, 2.424, 20.234], [-10.661, -2.998, 20.234], [-6.952, -1.643, 20.234], [-8.343, 2.424, 22.34], [-11.125, -1.643, 22.34], [-7.416, -0.287, 22.34], [-9.27, 5.135, 22.34], [-10.198, -4.354, 22.34], [-12.052, 1.068, 22.34], [-6.952, 4.458, 22.34], [-9.734, 0.391, 22.34], [-6.024, 1.746, 22.34], [-13.444, -0.965, 22.34], [-8.807, -2.321, 22.34], [-10.661, 3.102, 22.34]]}, "notes_on_the_results": {"warnings": ["The ceramic itself would cleave for less than the work of adhesion, at 3.62 J/m².", "By PET-MAD's energies of known phases, these two would react, by 0.11 eV an atom. This is their contact before any new phase has grown."]}, "run_times": ["search of a film's placings with PET-MAD (93 atoms): 50 s on 16 vCPUs (Intel Xeon).", "r²SCAN+rVV10 relaxation of a slab, 5 runs (45 to 93 atoms): 51 to 391 s each on 16 vCPUs (AMD EPYC, Intel Xeon)."]}